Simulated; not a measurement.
{"formula": "HoNiSn2", "space_group": "Pnma", "property": "electric field gradients and quadrupole couplings", "method": {"name": "r²SCAN", "program": "our DFT code", "known_error": "In our tests on 74 crystals, 83 quadrupole couplings of various elements lay typically 10% from the measured ones, and within 25% four times in five, though small ones can be far off."}, "notes": ["The gradients are for atoms at rest. Vzz is the tensor's principal value of largest size. A coupling is the size of eQVzz/h, for the isotope's tabulated quadrupole moment Q (Stone, IAEA, INDC(NDS)-0833, 2021). A site's number counts its element's sites in the structure's order.", "Spin–orbit coupling is left out, which can move the gradients at and beside Sn. In our tests it moved some heavy elements' by next to nothing, and Bi's in Bi₂Se₃ by over half.", "In our tests on five metals of lanthanides with 4f in the core, each relaxed in both codes, our DFT code's and VASP's gradients at atoms other than the lanthanide and Pt differed by up to a quarter, and small ones and their asymmetries by more.", "Any hyperfine field from the 4f moments of Ho is left out.", "The remaining notes are on the crystal's structure and ground state.", "Ho is calculated as trivalent, with its 4f electrons held in the core, so their moment and levels are left out. Its PAW file is pslibrary's, regenerated with an added f projector that was set by agreement with VASP.", "The ground state's values with spin–orbit coupling are our DFT code's without it, plus the changes that VASP finds in r²SCAN, since our DFT code can't add it with our PAW files that hold 4f electrons in the core."], "caution": "Some of these results are doubtful; see the notes after them.", "values": {"sites": {"Ho1": {"Vzz_1e21_V_per_m2": null}, "Ho2": {"Vzz_1e21_V_per_m2": null}, "Ho3": {"Vzz_1e21_V_per_m2": null}, "Ni1": {"Vzz_1e21_V_per_m2": -2.82, "asymmetry": 0.89, "Vzz_axis": "at 63° to its shortest bond (to Sn)", "isotope": "61Ni", "quadrupole_coupling_size_MHz": 11.0, "highest_NQR_line_MHz": 6.2}, "Ni2": {"Vzz_1e21_V_per_m2": -1.57, "asymmetry": 0.61, "Vzz_axis": "at 76° to its shortest bond (to Sn)", "isotope": "61Ni", "quadrupole_coupling_size_MHz": 6.16, "highest_NQR_line_MHz": 3.26}, "Ni3": {"Vzz_1e21_V_per_m2": -1.84, "asymmetry": 0.82, "Vzz_axis": "at 61° to its shortest bond (to Sn)", "isotope": "61Ni", "quadrupole_coupling_size_MHz": 7.2, "highest_NQR_line_MHz": 3.98}, "Sn1": {"Vzz_1e21_V_per_m2": -23.2, "asymmetry": 0.32}, "Sn2": {"Vzz_1e21_V_per_m2": -24.7, "asymmetry": 0.14}, "Sn3": {"Vzz_1e21_V_per_m2": 4.25, "asymmetry": 0.26}, "Sn4": {"Vzz_1e21_V_per_m2": 19.4, "asymmetry": 0.14}, "Sn5": {"Vzz_1e21_V_per_m2": 21.7, "asymmetry": 0.62}, "Sn6": {"Vzz_1e21_V_per_m2": 18.6, "asymmetry": 0.2}}}, "structure": {"cell": {"a": 15.986, "b": 4.396, "c": 14.56}, "sites": [["Ho", "4c", 0.1255, 0.25, 0.2284], ["Ho", "4c", 0.151, 0.25, 0.9726], ["Ho", "4c", 0.3545, 0.25, 0.106], ["Ni", "4c", 0.1947, 0.25, 0.7471], ["Ni", "4c", 0.2002, 0.25, 0.4555], ["Ni", "4c", 0.448, 0.25, 0.6051], ["Sn", "4c", 0.0332, 0.25, 0.7416], ["Sn", "4c", 0.0437, 0.25, 0.4505], ["Sn", "4c", 0.2854, 0.25, 0.6056], ["Sn", "4c", 0.3144, 0.25, 0.3248], ["Sn", "4c", 0.3253, 0.25, 0.871], ["Sn", "4c", 0.4794, 0.25, 0.4224]], "relaxed_in": "r²SCAN", "starting_structure": "a calculated one from the Materials Project"}, "ground_state": {"method": "r²SCAN", "program": "our DFT code", "energy_above_hull_meV_per_atom": 0, "magnetic_order_without_4f_moments": "none"}, "notes_on_the_results": {"notes": ["In 10²¹ V/m², Vzz comes out as +8.75 (asymmetry 0.36) at Ho1, +2.92 (asymmetry 0.79) at Ho2 and +2.61 (asymmetry 0.86) at Ho3. That isn't given as a value, since the 4f electrons are frozen as a round shell, which leaves out their own gradient.", "By Löwdin's projections, Ni1's d orbitals hold 8.94 electrons, and dxy + dx²−y² − (dxz + dyz)/2 − dz² is −0.03, with z along the axis of Vzz; Ni2's d orbitals hold 8.92 electrons, and dxy + dx²−y² − (dxz + dyz)/2 − dz² is −0.06, with z along the axis of Vzz; Ni3's d orbitals hold 8.93 electrons, and dxy + dx²−y² − (dxz + dyz)/2 − dz² is −0.04, with z along the axis of Vzz. These counts move charge from anions to cations, so they compare only between sites with like neighbours, and to about 0.03 electron. A positive imbalance makes Vzz more positive, but uneven p orbitals, which aren't counted, often outweigh it.", "The gradient at Ni1, Ni2 and Ni3 is less sure than the known error says. In our repeats of gradients over 0.3 × 10²¹ V/m² that passed our other checks, our DFT code's and VASP's sizes differed by over a quarter at 17 of 48 sites of Ni and 12 of 44 of Ir, against 4% of all others.", "At Sn1, Sn2, Sn3, Sn4, Sn5 and Sn6, a coarser mesh of k-points may change the gradient by up to a quarter, or by 0.04 × 10²¹ V/m² where it is small.", "Where the asymmetry is near 1, Vzz's sign and axis say little.", "The remaining notes are on the crystal's structure and ground state.", "Learned potentials relaxed some other structures of this formula and put them higher, and DFT didn't calculate them, so one may still be lower."]}, "run_times": {"this_property": ["Our DFT code, r²SCAN single point with electric field gradients, 2 runs (48 atoms): 2.2 min (56 k-points) and 3.2 min (108 k-points) on 16 vCPUs (Intel Xeon).", "Our DFT code, r²SCAN single point (48 atoms, 108 k-points): 4.5 min on 16 vCPUs (Intel Xeon).", "Together these used 2.6 vCPU-hours."]}}